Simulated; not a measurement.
{"formula": "CeIBr", "space_group": "P6_3/mmc", "property": "Bader charges", "method": {"name": "r²SCAN+rVV10, with Bader's analysis of the density", "program": "our DFT code", "known_error": "In our tests on over 100 crystals, our DFT code's and VASP's mean charges of an element differed by 0.01 e in the median, and by about 0.3 e at most, in perchlorates, where our DFT code's match a calculation with all the electrons."}, "notes": ["A Bader charge is not an oxidation state: in a salt it's usually smaller, and in an alloy it also counts how the atoms share the space.", "Our own script averages the atoms' charges, and gives any maximum of the density on a bond between two like atoms of a non-metal or metalloid to those atoms.", "Electrons between the atoms, as in an electride, count as an atom's unless the density has a maximum there.", "The values leave out spin–orbit coupling.", "The remaining notes are on the crystal's structure and ground state.", "r²SCAN leaves the 4f electron of trivalent Ce at the Fermi level, which can make an insulator a metal. A partly filled 4f shell has several states in r²SCAN, and a calculation can end in one that is up to 0.1 eV per atom above the lowest.", "Without a U, r²SCAN+rVV10 can turn an insulating oxide or halide with moments into a metal.", "r²SCAN+rVV10 can give a metal moments that are too large, or that the real one lacks, and can choose the wrong order."], "caution": "The crystal's structure or ground state is in some doubt; see the notes after the results.", "values": {"mean_charges_e": {"Ce": 1.43, "I": -0.71, "Br": -0.72}, "mean_basin_volumes_Å3": {"Ce": 25.4, "I": 45.2, "Br": 37.2}}, "structure": {"cell": {"a": 4.135, "c": 29.242}, "sites": [["Ce", "2a", 0, 0, 0], ["Ce", "2c", "1/3", "2/3", 0.25], ["I", "4f", "1/3", "2/3", 0.0738], ["Br", "4e", 0, 0, 0.1858]], "relaxed_in": "r²SCAN+rVV10", "starting_structure": "a calculated one, made by putting other elements into a structure from the Materials Project or the Crystallography Open Database and relaxing it with the learned potential PET-OMat"}, "ground_state": {"method": "r²SCAN+rVV10", "program": "our DFT code", "energy_above_hull_meV_per_atom": 39, "magnetic_order": "ferrimagnetic", "kind_of_order_is_decided_in_this_method": false}, "notes_on_the_results": {"notes": ["The remaining notes are on the crystal's structure and ground state.", "The magnetic order is undecided, since the states that were compared may fill their orbitals differently.", "A distortion to a lower symmetry strains the crystal by up to 0.4% and shifts atoms by up to 0.01 Å, which is averaged out in the structure that is given.", "The ground state leaves out spin–orbit coupling, which would change its few states at the Fermi level."]}, "run_times": {"this_property": ["Our DFT code, r²SCAN+rVV10 single point with Bader charges (24 atoms, 144 k-points, spin-polarised): 61 min on 32 vCPUs (Intel Xeon)."]}}